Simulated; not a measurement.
{"formula": "Ag2InGaS4", "space_group": "I-4", "property": "phonon spectrum", "method": {"name": "harmonic phonons by finite displacements in r²SCAN", "program": "The DFT code for the forces and phonopy 4.13 for the interpolation, with our own scripts for the force constants and sums", "known_error": "In our tests of r²SCAN on insulators without moments, the highest optical frequency at Γ, without any longitudinal shift, was typically 1.3% from the measured one (91 crystals) and the entropy at 298 K 1.2% (62), with nine in ten within about 6 and 4%, but one soft polar mode was 30% too low."}, "notes": ["The force constants are from frozen waves at 4 distinct wavevectors, on a superlattice that is at least 11 Å across.", "The LO–TO splitting is from Born charges and ε∞ found by perturbation theory with r²SCAN.", "The optical frequencies at Γ are without the shift of the longitudinal modes.", "The sums over the modes are given whether or not the crystal survives to each temperature, and leave out anharmonicity and thermal expansion.", "An instability between the calculated wavevectors could be missed, as could a weak one to a uniform strain.", "The Debye temperature is that of a Debye spectrum with the same mean frequency, and can lie far from the usual one, which rests on the sound waves.", "The dispersion's lines are in the reciprocal axes of the conventional cell, and run from Γ up to the wave that doubles the primitive cell. A point with * is interpolated, which is least sure for the lowest branches, and can make a real mode imaginary. At ζ = 0 the longitudinal modes have their shift for that direction.", "Wavevectors q are in the reciprocal axes of the conventional cell.", "The remaining notes are on the crystal's structure and ground state.", "r²SCAN puts Cu's and Ag's filled d levels too high, so such a compound's gap is typically 0.6 to 1.1 eV too narrow, and can close."], "values": {"has_imaginary_modes": false, "highest_frequency_cm-1": 368, "optical_frequencies_at_gamma_cm-1": [32, 32, 55, 57, 83, 83, 137, 137, 163, 201, 215, 215, 237, 279, 290, 290, 312, 337, 343, 343, 343], "highest_longitudinal_frequency_at_gamma_cm-1": 368, "frequencies_at_zone_boundary_cm-1": {"q = (1/2, 0, 1/2)": [32, 37, 44, 50, 57, 66, 73, 80, 103, 130, 137, 151, 196, 216, 226, 229, 275, 295, 307, 314, 335, 345, 349, 355], "q = (0, 0, 1)": [32, 32, 47, 48, 49, 49, 71, 71, 106, 133, 146, 146, 212, 212, 220, 227, 294, 298, 301, 301, 339, 339, 352, 360], "q = (1/2, 1/2, 0)": [34, 36, 41, 42, 46, 50, 72, 77, 107, 130, 149, 155, 206, 208, 219, 229, 274, 292, 301, 317, 334, 341, 350, 351]}, "dispersion_cm-1": {"(ζ, 0, 0)": {"ζ = 0": [0, 0, 0, 32, 32, 55, 57, 83, 83, 137, 140, 163, 201, 215, 221, 237, 279, 290, 312, 312, 337, 343, 343, 361], "ζ = 1/4*": [24, 29, 35, 40, 52, 59, 61, 80, 83, 134, 138, 160, 199, 218, 222, 233, 277, 291, 310, 314, 335, 344, 345, 359], "ζ = 1/2*": [35, 40, 42, 46, 60, 66, 69, 82, 98, 129, 137, 154, 195, 218, 225, 229, 276, 293, 307, 317, 334, 346, 348, 355], "ζ = 3/4*": [35, 40, 46, 47, 52, 57, 70, 78, 106, 133, 142, 147, 200, 215, 223, 230, 283, 295, 303, 312, 336, 342, 349, 358], "ζ = 1": [32, 32, 47, 48, 49, 49, 71, 71, 106, 133, 146, 146, 212, 212, 220, 227, 294, 298, 301, 301, 339, 339, 352, 360]}, "(ζ, ζ, 0)": {"ζ = 0": [0, 0, 0, 32, 32, 55, 57, 83, 83, 137, 140, 163, 201, 215, 221, 237, 279, 290, 312, 312, 337, 343, 343, 361], "ζ = 1/8*": [19, 21, 34, 36, 41, 57, 59, 81, 83, 136, 139, 162, 200, 216, 223, 235, 278, 290, 311, 313, 336, 342, 344, 361], "ζ = 1/4*": [31, 32, 38, 40, 58, 62, 71, 77, 86, 129, 141, 159, 200, 215, 226, 229, 275, 289, 309, 316, 335, 343, 345, 358], "ζ = 3/8*": [35, 37, 39, 40, 53, 56, 72, 77, 101, 128, 145, 157, 202, 213, 222, 228, 274, 290, 305, 317, 334, 342, 348, 354], "ζ = 1/2": [34, 36, 41, 42, 46, 50, 72, 77, 107, 130, 149, 155, 206, 208, 219, 229, 274, 292, 301, 317, 334, 341, 350, 351]}, "(0, 0, ζ)": {"ζ = 0": [0, 0, 0, 32, 32, 55, 57, 83, 83, 137, 137, 165, 215, 215, 223, 237, 279, 290, 290, 312, 343, 343, 343, 368], "ζ = 1/4*": [12, 12, 30, 34, 34, 55, 58, 82, 82, 138, 138, 162, 215, 215, 223, 236, 280, 292, 292, 310, 342, 342, 344, 367], "ζ = 1/2*": [24, 24, 38, 38, 46, 53, 71, 78, 78, 142, 142, 153, 214, 214, 221, 233, 284, 295, 295, 307, 341, 341, 347, 365], "ζ = 3/4*": [30, 30, 45, 45, 47, 49, 74, 74, 93, 141, 145, 145, 212, 212, 220, 229, 290, 299, 299, 302, 339, 339, 350, 362], "ζ = 1": [32, 32, 47, 48, 49, 49, 71, 71, 106, 133, 146, 146, 212, 212, 220, 227, 294, 298, 301, 301, 339, 339, 352, 360]}}, "density_of_states": {"bin_width_cm-1": 20, "percent_of_modes": [0, 10, 13, 9, 2, 2, 5, 7, 0, 2, 6, 8, 0, 4, 5, 8, 4, 12, 1]}, "mean_frequency_cm-1": 182, "mean_frequency_by_element_cm-1": {"Ag": 67, "In": 123, "Ga": 179, "S": 256}, "debye_temperature_of_the_mean_frequency_K": 350, "widest_gap_cm-1": 36, "branch_groups": [{"branches": 9, "range_cm-1": [0, 108], "kinetic_energy_percent": {"Ag": 58, "In": 22, "S": 12}}, {"branches": 3, "range_cm-1": [127, 165], "kinetic_energy_percent": {"Ga": 44, "S": 23, "In": 17, "Ag": 16}}, {"branches": 4, "range_cm-1": [194, 237], "kinetic_energy_percent": {"S": 88}}, {"branches": 4, "range_cm-1": [273, 318], "kinetic_energy_percent": {"S": 84}}, {"branches": 4, "range_cm-1": [333, 368], "kinetic_energy_percent": {"S": 83, "Ga": 15}}], "zero_point_energy_meV_per_atom": 33.9, "vibrational_free_energy_meV_per_atom": {"50 K": 33, "100 K": 27, "200 K": 5, "298 K": -28, "600 K": -170, "1000 K": -417}, "vibrational_entropy_J_per_K_mol_atoms": {"50 K": 6.8, "100 K": 14.9, "200 K": 27.4, "298 K": 36.2, "600 K": 52.8, "1000 K": 65.4}, "isochoric_heat_capacity_J_per_K_mol_atoms": {"50 K": 8.7, "100 K": 14.8, "200 K": 20.9, "298 K": 22.9, "600 K": 24.4, "1000 K": 24.7}, "isochoric_specific_heat_at_298_K_J_per_g_K": 0.347, "mean_on_site_force_constant_N_per_m": {"Ag": 44, "In": 157, "Ga": 175, "S": 138}, "rms_displacement_along_one_axis_at_298_K_Å": {"Ag": 0.177, "In": 0.117, "Ga": 0.109, "S": 0.121}, "rms_displacement_along_one_axis_at_0_K_Å": {"Ag": 0.056, "In": 0.043, "Ga": 0.045, "S": 0.054}, "rms_displacement_by_axis_at_298_K_Å": {"Ag": {"c": 0.184, "perpendicular to c": 0.174}, "In": {"c": 0.116, "perpendicular to c": 0.118}, "Ga": {"c": 0.108, "perpendicular to c": 0.109}, "S": {"c": 0.128, "perpendicular to c": 0.117}}}, "structure": {"cell": {"a": 5.823, "c": 10.873}, "sites": [["Ag", "2a", 0, 0, 0], ["Ag", "2c", 0, 0.5, 0.25], ["In", "2b", 0, 0, 0.5], ["Ga", "2d", 0, 0.5, 0.75], ["S", "8g", 0.2244, 0.2653, 0.6316]], "relaxed_in": "r²SCAN", "starting_structure": "a calculated one from the Materials Project"}, "ground_state": {"method": "r²SCAN", "program": "dft", "energy_above_hull_meV_per_atom": 0, "magnetic_order": "none"}, "notes_on_the_results": {"notes": ["The zone's boundary is listed only where a wave doubles the cell. The softest mode there has 63% of its kinetic energy on Ag, 15% on S and 15% on In. Ag moves furthest."]}, "run_times": {"this_property": ["r²SCAN single point, 15 runs (8 atoms, 128 k-points): 14 to 25 s each on 4 vCPUs (AMD EPYC), summing to 5.3 min.", "r²SCAN single point, 44 runs (16 atoms, 64 k-points): 10 to 19 s each on 16 vCPUs (AMD EPYC), summing to 10 min.", "r²SCAN DFPT permittivity and Born charges with their ground state (8 atoms, 128 k-points, 9×9×9 k-mesh for the density and further k-points of its own for the field's response): 3.5 min on 4 vCPUs (Intel Xeon Platinum 8488C).", "phonopy, phonon spectrum and thermal properties from given force constants (8 atoms): 3 s on 4 vCPUs (AMD EPYC).", "phonopy, phonon density of states from given force constants (8 atoms): 2 s on 4 vCPUs (AMD EPYC).", "phonopy, phonon dispersion from given force constants (8 atoms): 2 s on 4 vCPUs (AMD EPYC).", "Together these used 3.3 vCPU-hours."]}}